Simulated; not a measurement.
{"material": "amorphous B₀.₇Ba₀.₃O₁.₃₅ on GaN", "family": "amorphous insulators on GaN and silicon carbide", "design": {"channel": "GaN", "host": "B", "guest": "Ba", "share": 0.3, "nitrogen": 0}, "what": "one periodic stack of amorphous B₀.₇Ba₀.₃O₁.₃₅ and GaN(0001), with two interfaces", "formula": "Ba16Ga120B36H18N120O79", "method": "Quenched from the melt with the learned potential PET-MAD, and partly relaxed in r²SCAN with the channel's inner planes held. The barriers use this stack's line-up, HSE06 edges for the channel, and dielectric-dependent PBE0 edges for the vibrating glass. The channel is two mirrored halves, whose backs are capped with hydrogen and face each other across a gap.", "check_against_measurements": {"summary": "Barriers for holes were compared with 18 photoemission values from three groups, mostly of simple oxides on GaN. A change of insulator within one group's values was 0.63 eV off, against 1.03 eV for predicting no change, but among the metal oxides alone it was hardly better than predicting no change. Barriers for electrons failed the same check (1.6 eV off, no better than no change), and oxynitrides, the interface's own dipole and the other properties are unchecked.", "properties": {"barrier for holes": {"bar": "missed, with an error in a change of 0.63 eV, where 0.5 was allowed and predicting no change gives 1.03", "least_change_taken_as_resolved": "0.65 eV"}}, "failed": {"barrier for electrons": "an error in a change of 1.63 eV, against a bar of 0.50 and 1.60 for predicting no change"}}, "known_limit": "Against 12 measured cases on GaN and SiC, ten of this method's conduction edges were within about 0.8 eV, as often high as low. MgO's was about 3 eV too low, and that of an oxide of Al and Ti 1.5 eV too high. So a change in the barrier for electrons between insulators was no better than predicting none.", "caveats": ["By our own rule, a cell is partly crystallised if its cations' strongest Bragg peak is over half a perfect crystal's. Glassy ones have 0.15 to 0.4 of it, and some lie between.", "The hybrid's gaps of these glasses can miss those of real films by about 2 eV either way. Silica's is 9.9 eV against a measured 8.9 (Afanas'ev and Stesmans, 2000), and MgO's barriers on GaN are 2.3 eV for holes and 0.1 for electrons, against a measured 1.2 and 2.8 (Supardan and colleagues, 2019)."], "quench_ps": 13.8, "partly_crystallised": false, "strongest_bragg_peak_of_the_cations": 0.172, "barriers_ev": {"electrons": 3.239, "holes": 1.277}, "r2scan_gap_at_one_k_point_ev": 1.64, "largest_force_left_ev_angstrom": 0.593, "structure_from_learned_potential": {"lattice_angstrom": [[9.567, 5.524, 0.0], [-9.567, 5.524, 0.0], [0.0, 0.0, 52.418]], "sites_fractional": [["Ga", 0.0041, 0.4975, 0.5343], ["Ga", 0.1668, 0.8305, 0.5355], ["Ga", 0.0035, 0.9972, 0.5335], ["Ga", 0.1621, 0.3328, 0.5365], ["Ga", 0.3406, 0.6705, 0.5366], ["Ga", 0.3382, 0.1701, 0.5351], ["Ga", 0.5008, 0.4986, 0.5352], ["Ga", 0.6729, 0.8393, 0.5344], ["Ga", 0.497, 0.9926, 0.5355], ["Ga", 0.6669, 0.3315, 0.5345], ["Ga", 0.8339, 0.6668, 0.5349], ["Ga", 0.8317, 0.1625, 0.534], ["N", 0.1715, 0.6666, 0.5237], ["N", 0.3322, 0.9995, 0.5239], ["N", 0.1699, 0.1695, 0.5241], ["N", 0.3325, 0.4986, 0.5246], ["N", 0.5049, 0.8331, 0.5221], ["N", 0.5025, 0.3342, 0.5215], ["N", 0.667, 0.6675, 0.5238], ["N", 0.8399, 0.0013, 0.5217], ["N", 0.6634, 0.1629, 0.5235], ["N", 0.8354, 0.4996, 0.524], ["N", 0.0011, 0.8294, 0.5214], ["N", 0.9972, 0.329, 0.522], ["Ga", 0.1679, 0.6672, 0.4861], ["Ga", 0.333, 0.9999, 0.4861], ["Ga", 0.1674, 0.1677, 0.4861], ["Ga", 0.3331, 0.4999, 0.4865], ["Ga", 0.5005, 0.8332, 0.4855], ["Ga", 0.5002, 0.3335, 0.4852], ["Ga", 0.6667, 0.6668, 0.486], ["Ga", 0.8342, 0.0001, 0.485], ["Ga", 0.6659, 0.1659, 0.4859], ["Ga", 0.8336, 0.5001, 0.486], ["Ga", 0.0003, 0.8327, 0.4851], ["Ga", 0.9998, 0.3324, 0.4853], ["N", 0.0, 0.5, 0.4735], ["N", 0.1667, 0.8333, 0.4735], ["N", 0.0, 0.0, 0.4735], ["N", 0.1667, 0.3333, 0.4735], ["N", 0.3333, 0.6667, 0.4735], ["N", 0.3333, 0.1667, 0.4735], ["N", 0.5, 0.5, 0.4735], ["N", 0.6667, 0.8333, 0.4735], ["N", 0.5, 0.0, 0.4735], ["N", 0.6667, 0.3333, 0.4735], ["N", 0.8333, 0.6667, 0.4735], ["N", 0.8333, 0.1667, 0.4735], ["Ga", 0.0, 0.5, 0.4362], ["Ga", 0.1667, 0.8333, 0.4362], ["Ga", 0.0, 0.0, 0.4362], ["Ga", 0.1667, 0.3333, 0.4362], ["Ga", 0.3333, 0.6667, 0.4362], ["Ga", 0.3333, 0.1667, 0.4362], ["Ga", 0.5, 0.5, 0.4362], ["Ga", 0.6667, 0.8333, 0.4362], ["Ga", 0.5, 0.0, 0.4362], ["Ga", 0.6667, 0.3333, 0.4362], ["Ga", 0.8333, 0.6667, 0.4362], ["Ga", 0.8333, 0.1667, 0.4362], ["N", 0.1667, 0.6667, 0.424], ["N", 0.3333, 1.0, 0.424], ["N", 0.1667, 0.1667, 0.424], ["N", 0.3333, 0.5, 0.424], ["N", 0.5, 0.8333, 0.424], ["N", 0.5, 0.3333, 0.424], ["N", 0.6667, 0.6667, 0.424], ["N", 0.8333, 1.0, 0.424], ["N", 0.6667, 0.1667, 0.424], ["N", 0.8333, 0.5, 0.424], ["N", 0.0, 0.8333, 0.424], ["N", 1.0, 0.3333, 0.424], ["Ga", 0.1667, 0.6667, 0.3866], ["Ga", 0.3333, 1.0, 0.3866], ["Ga", 0.1667, 0.1667, 0.3866], ["Ga", 0.3333, 0.5, 0.3866], ["Ga", 0.5, 0.8333, 0.3866], ["Ga", 0.5, 0.3333, 0.3866], ["Ga", 0.6667, 0.6667, 0.3866], ["Ga", 0.8333, 1.0, 0.3866], ["Ga", 0.6667, 0.1667, 0.3866], ["Ga", 0.8333, 0.5, 0.3866], ["Ga", 0.0, 0.8333, 0.3866], ["Ga", 1.0, 0.3333, 0.3866], ["N", 0.0, 0.5, 0.3744], ["N", 0.1667, 0.8333, 0.3744], ["N", 0.0, 0.0, 0.3744], ["N", 0.1667, 0.3333, 0.3744], ["N", 0.3333, 0.6667, 0.3744], ["N", 0.3333, 0.1667, 0.3744], ["N", 0.5, 0.5, 0.3744], ["N", 0.6667, 0.8333, 0.3744], ["N", 0.5, 0.0, 0.3744], ["N", 0.6667, 0.3333, 0.3744], ["N", 0.8333, 0.6667, 0.3744], ["N", 0.8333, 0.1667, 0.3744], ["Ga", 0.0, 0.5, 0.3371], ["Ga", 0.1667, 0.8333, 0.3371], ["Ga", 0.0, 0.0, 0.3371], ["Ga", 0.1667, 0.3333, 0.3371], ["Ga", 0.3333, 0.6667, 0.3371], ["Ga", 0.3333, 0.1667, 0.3371], ["Ga", 0.5, 0.5, 0.3371], ["Ga", 0.6667, 0.8333, 0.3371], ["Ga", 0.5, 0.0, 0.3371], ["Ga", 0.6667, 0.3333, 0.3371], ["Ga", 0.8333, 0.6667, 0.3371], ["Ga", 0.8333, 0.1667, 0.3371], ["N", 0.1667, 0.6667, 0.3249], ["N", 0.3333, 1.0, 0.3249], ["N", 0.1667, 0.1667, 0.3249], ["N", 0.3333, 0.5, 0.3249], ["N", 0.5, 0.8333, 0.3249], ["N", 0.5, 0.3333, 0.3249], ["N", 0.6667, 0.6667, 0.3249], ["N", 0.8333, 1.0, 0.3249], ["N", 0.6667, 0.1667, 0.3249], ["N", 0.8333, 0.5, 0.3249], ["N", 0.0, 0.8333, 0.3249], ["N", 1.0, 0.3333, 0.3249], ["H", 0.3333, 1.0, 0.3054], ["H", 0.1667, 0.1667, 0.3054], ["H", 0.3333, 0.5, 0.3054], ["H", 0.5, 0.8333, 0.3054], ["H", 0.6667, 0.6667, 0.3054], ["H", 0.6667, 0.1667, 0.3054], ["H", 0.8333, 0.5, 0.3054], ["H", 0.0, 0.8333, 0.3054], ["H", 1.0, 0.3333, 0.3054], ["Ga", 0.9909, 0.4986, 0.9981], ["Ga", 0.1695, 0.8281, 0.9979], ["Ga", 0.0062, 0.0051, 0.0009], ["Ga", 0.1693, 0.3347, 0.9996], ["Ga", 0.3298, 0.6673, 0.001], ["Ga", 0.3333, 0.1664, 0.0009], ["Ga", 0.5071, 0.5014, 0.9989], ["Ga", 0.6637, 0.832, 0.0003], ["Ga", 0.5001, 0.9988, 0.0003], ["Ga", 0.6673, 0.3287, 0.0032], ["Ga", 0.8336, 0.6736, 0.0012], ["Ga", 0.8309, 0.1627, 0.9989], ["N", 0.1582, 0.6593, 0.0125], ["N", 0.333, 0.9984, 0.0113], ["N", 0.1696, 0.1703, 0.0138], ["N", 0.338, 0.5009, 0.0109], ["N", 0.4973, 0.8319, 0.013], ["N", 0.5001, 0.3329, 0.0121], ["N", 0.6646, 0.6685, 0.013], ["N", 0.8353, 0.9977, 0.0121], ["N", 0.6673, 0.1624, 0.0137], ["N", 0.8307, 0.5039, 0.0129], ["N", 0.006, 0.8363, 0.0111], ["N", 0.9984, 0.3331, 0.0098], ["Ga", 0.1649, 0.6656, 0.0493], ["Ga", 0.3332, 0.9993, 0.0491], ["Ga", 0.167, 0.1673, 0.0502], ["Ga", 0.3344, 0.5001, 0.0489], ["Ga", 0.4999, 0.8333, 0.0498], ["Ga", 0.4996, 0.3336, 0.0496], ["Ga", 0.666, 0.667, 0.0498], ["Ga", 0.8336, 0.9997, 0.0493], ["Ga", 0.6669, 0.1653, 0.0501], ["Ga", 0.8341, 0.5011, 0.0498], ["Ga", 0.0017, 0.834, 0.049], ["Ga", 0.9996, 0.3335, 0.0485], ["N", 0.0, 0.5, 0.0618], ["N", 0.1667, 0.8333, 0.0618], ["N", 0.0, 0.0, 0.0618], ["N", 0.1667, 0.3333, 0.0618], ["N", 0.3333, 0.6667, 0.0618], ["N", 0.3333, 0.1667, 0.0618], ["N", 0.5, 0.5, 0.0618], ["N", 0.6667, 0.8333, 0.0618], ["N", 0.5, 0.0, 0.0618], ["N", 0.6667, 0.3333, 0.0618], ["N", 0.8333, 0.6667, 0.0618], ["N", 0.8333, 0.1667, 0.0618], ["Ga", 0.0, 0.5, 0.0991], ["Ga", 0.1667, 0.8333, 0.0991], ["Ga", 0.0, 0.0, 0.0991], ["Ga", 0.1667, 0.3333, 0.0991], ["Ga", 0.3333, 0.6667, 0.0991], ["Ga", 0.3333, 0.1667, 0.0991], ["Ga", 0.5, 0.5, 0.0991], ["Ga", 0.6667, 0.8333, 0.0991], ["Ga", 0.5, 0.0, 0.0991], ["Ga", 0.6667, 0.3333, 0.0991], ["Ga", 0.8333, 0.6667, 0.0991], ["Ga", 0.8333, 0.1667, 0.0991], ["N", 0.1667, 0.6667, 0.1113], ["N", 0.3333, 1.0, 0.1113], ["N", 0.1667, 0.1667, 0.1113], ["N", 0.3333, 0.5, 0.1113], ["N", 0.5, 0.8333, 0.1113], ["N", 0.5, 0.3333, 0.1113], ["N", 0.6667, 0.6667, 0.1113], ["N", 0.8333, 1.0, 0.1113], ["N", 0.6667, 0.1667, 0.1113], ["N", 0.8333, 0.5, 0.1113], ["N", 0.0, 0.8333, 0.1113], ["N", 1.0, 0.3333, 0.1113], ["Ga", 0.1667, 0.6667, 0.1486], ["Ga", 0.3333, 1.0, 0.1486], ["Ga", 0.1667, 0.1667, 0.1486], ["Ga", 0.3333, 0.5, 0.1486], ["Ga", 0.5, 0.8333, 0.1486], ["Ga", 0.5, 0.3333, 0.1486], ["Ga", 0.6667, 0.6667, 0.1486], ["Ga", 0.8333, 1.0, 0.1486], ["Ga", 0.6667, 0.1667, 0.1486], ["Ga", 0.8333, 0.5, 0.1486], ["Ga", 0.0, 0.8333, 0.1486], ["Ga", 1.0, 0.3333, 0.1486], ["N", 0.0, 0.5, 0.1609], ["N", 0.1667, 0.8333, 0.1609], ["N", 0.0, 0.0, 0.1609], ["N", 0.1667, 0.3333, 0.1609], ["N", 0.3333, 0.6667, 0.1609], ["N", 0.3333, 0.1667, 0.1609], ["N", 0.5, 0.5, 0.1609], ["N", 0.6667, 0.8333, 0.1609], ["N", 0.5, 0.0, 0.1609], ["N", 0.6667, 0.3333, 0.1609], ["N", 0.8333, 0.6667, 0.1609], ["N", 0.8333, 0.1667, 0.1609], ["Ga", 0.0, 0.5, 0.1982], ["Ga", 0.1667, 0.8333, 0.1982], ["Ga", 0.0, 0.0, 0.1982], ["Ga", 0.1667, 0.3333, 0.1982], ["Ga", 0.3333, 0.6667, 0.1982], ["Ga", 0.3333, 0.1667, 0.1982], ["Ga", 0.5, 0.5, 0.1982], ["Ga", 0.6667, 0.8333, 0.1982], ["Ga", 0.5, 0.0, 0.1982], ["Ga", 0.6667, 0.3333, 0.1982], ["Ga", 0.8333, 0.6667, 0.1982], ["Ga", 0.8333, 0.1667, 0.1982], ["N", 0.1667, 0.6667, 0.2104], ["N", 0.3333, 1.0, 0.2104], ["N", 0.1667, 0.1667, 0.2104], ["N", 0.3333, 0.5, 0.2104], ["N", 0.5, 0.8333, 0.2104], ["N", 0.5, 0.3333, 0.2104], ["N", 0.6667, 0.6667, 0.2104], ["N", 0.8333, 1.0, 0.2104], ["N", 0.6667, 0.1667, 0.2104], ["N", 0.8333, 0.5, 0.2104], ["N", 0.0, 0.8333, 0.2104], ["N", 1.0, 0.3333, 0.2104], ["H", 0.3333, 1.0, 0.2299], ["H", 0.1667, 0.1667, 0.2299], ["H", 0.3333, 0.5, 0.2299], ["H", 0.5, 0.8333, 0.2299], ["H", 0.6667, 0.6667, 0.2299], ["H", 0.6667, 0.1667, 0.2299], ["H", 0.8333, 0.5, 0.2299], ["H", 0.0, 0.8333, 0.2299], ["H", 1.0, 0.3333, 0.2299], ["O", 0.3624, 0.0655, 0.6302], ["O", 0.89, 0.1718, 0.6369], ["O", 0.6318, 0.3263, 0.5699], ["O", 0.3041, 0.6629, 0.9668], ["B", 0.7679, 0.7161, 0.8865], ["O", 0.0081, 0.4677, 0.5687], ["O", 0.2161, 0.6827, 0.9278], ["O", 0.7887, 0.1073, 0.965], ["O", 0.3131, 0.492, 0.6566], ["O", 0.1897, 0.8032, 0.964], ["O", 0.8284, 0.9428, 0.7198], ["Ba", 0.9371, 0.1717, 0.6886], ["B", 0.4449, 0.5041, 0.6509], ["O", 0.3056, 0.1703, 0.9654], ["B", 0.4176, 0.2281, 0.8664], ["O", 0.5617, 0.2593, 0.6477], ["B", 0.696, 0.9259, 0.7226], ["Ba", 0.928, 0.5653, 0.6079], ["O", 0.298, 0.353, 0.7425], ["B", 0.235, 0.7198, 0.9526], ["O", 0.5802, 0.797, 0.7174], ["B", 0.4396, 0.8265, 0.5831], ["Ba", 0.485, 0.814, 0.6579], ["O", 0.4563, 0.923, 0.8097], ["B", 0.8371, 0.8479, 0.8007], ["O", 0.1755, 0.2116, 0.7068], ["O", 0.148, 0.2974, 0.6292], ["O", 0.1215, 0.3259, 0.5712], ["O", 0.1, 0.7951, 0.8151], ["O", 0.4866, 0.0453, 0.7143], ["O", 0.536, 0.4221, 0.7528], ["O", 0.4688, 0.9504, 0.5697], ["O", 0.3354, 0.9785, 0.9002], ["O", 0.4411, 0.6058, 0.8806], ["O", 0.9316, 0.4897, 0.9635], ["O", 0.1425, 0.3821, 0.8996], ["O", 0.5401, 0.0826, 0.7576], ["B", 0.1169, 0.2761, 0.8863], ["B", 0.3938, 0.794, 0.8064], ["Ba", 0.8604, 0.9196, 0.9328], ["Ba", 0.1875, 0.1149, 0.6067], ["B", 0.8525, 0.8282, 0.7214], ["O", 0.7171, 0.8789, 0.5687], ["O", 0.102, 0.1798, 0.8719], ["B", 0.1835, 0.1762, 0.9644], ["O", 0.1177, 0.8121, 0.5705], ["O", 0.7773, 0.3537, 0.8302], ["O", 0.6806, 0.6683, 0.8649], ["O", 0.0203, 0.9615, 0.568], ["B", 0.5734, 0.6472, 0.8822], ["Ba", 0.6067, 0.129, 0.6058], ["O", 0.1995, 0.7611, 0.8741], ["O", 0.6866, 0.3171, 0.9687], ["O", 0.6876, 0.0379, 0.7299], ["O", 0.1654, 0.266, 0.7956], ["Ba", 0.0816, 0.9544, 0.85], ["B", 0.0431, 0.3785, 0.581], ["B", 0.2098, 0.1897, 0.7871], ["B", 0.5135, 0.3407, 0.5711], ["B", 0.5937, 0.6783, 0.72], ["B", 0.5685, 0.3791, 0.6374], ["B", 0.8031, 0.1918, 0.9103], ["O", 0.9726, 0.8367, 0.7256], ["O", 0.0817, 0.6774, 0.773], ["O", 0.9637, 0.4464, 0.8645], ["B", 0.1872, 0.3084, 0.7239], ["O", 0.8234, 0.0917, 0.9059], ["O", 0.8162, 0.3783, 0.7835], ["O", 0.8092, 0.128, 0.5688], ["O", 0.255, 0.1111, 0.7792], ["B", 0.6975, 0.5714, 0.9567], ["O", 0.3827, 0.219, 0.5701], ["O", 0.4118, 0.0705, 0.675], ["O", 0.7745, 0.287, 0.9146], ["O", 0.6765, 0.4676, 0.6233], ["O", 0.5377, 0.0035, 0.9653], ["B", 0.9739, 0.8871, 0.6463], ["B", 0.5704, 0.055, 0.7353], ["B", 0.5215, 0.0679, 0.6885], ["O", 0.66, 0.692, 0.9053], ["O", 0.9892, 0.3535, 0.6056], ["B", 0.4365, 0.1298, 0.6508], ["O", 0.8936, 0.9325, 0.8187], ["Ba", 0.6598, 0.6995, 0.6069], ["O", 0.8029, 0.6942, 0.9666], ["O", 0.4459, 0.3867, 0.6419], ["O", 0.6268, 0.0656, 0.6772], ["O", 0.4768, 0.5551, 0.7236], ["B", 0.9115, 0.4119, 0.8419], ["O", 0.3781, 0.6987, 0.5708], ["O", 0.056, 0.0527, 0.9661], ["O", 0.5593, 0.5128, 0.9635], ["O", 0.7288, 0.9276, 0.6394], ["O", 0.1904, 0.3047, 0.9648], ["O", 0.7262, 0.6957, 0.7199], ["Ba", 0.4991, 0.185, 0.9306], ["Ba", 0.5182, 0.1776, 0.7982], ["B", 0.0945, 0.7386, 0.7941], ["O", 0.7847, 0.7624, 0.7825], ["B", 0.8262, 0.0363, 0.6272], ["O", 0.0146, 0.991, 0.6606], ["B", 0.8557, 0.3871, 0.807], ["O", 0.8653, 0.0201, 0.6022], ["O", 0.945, 0.794, 0.6295], ["B", 0.0108, 0.2975, 0.6286], ["Ba", 0.9761, 0.5706, 0.9076], ["O", 0.0639, 0.4078, 0.65], ["O", 0.3721, 0.1651, 0.8453], ["Ba", 0.1315, 0.4545, 0.7713], ["O", 0.3261, 0.6615, 0.8048], ["B", 0.2713, 0.8653, 0.8885], ["B", 0.0025, 0.8289, 0.5703], ["Ba", 0.2331, 0.5622, 0.8522], ["B", 0.443, 0.4398, 0.7402], ["O", 0.7447, 0.4999, 0.9406], ["B", 0.7985, 0.009, 0.579], ["O", 0.0929, 0.3513, 0.7266], ["O", 0.6466, 0.8608, 0.9652], ["Ba", 0.3568, 0.5389, 0.9303], ["O", 0.9026, 0.7745, 0.8905], ["O", 0.87, 0.7093, 0.5704], ["O", 0.5561, 0.6293, 0.6529], ["O", 0.4615, 0.2893, 0.8874], ["O", 0.4787, 0.841, 0.6078], ["O", 0.5247, 0.4704, 0.5697], ["B", 0.1866, 0.4049, 0.6466], ["Ba", 0.8037, 0.5769, 0.7567], ["B", 0.7935, 0.4317, 0.9577], ["B", 0.6563, 0.992, 0.9642], ["Ba", 0.2398, 0.0476, 0.7274], ["O", 0.9914, 0.4364, 0.8182]]}, "structure_after_r2scan": {"lattice_angstrom": [[9.567, 5.524, 0.0], [-9.567, 5.524, 0.0], [0.0, 0.0, 52.418]], "sites_fractional": [["Ga", 0.0038, 0.499, 0.5342], ["Ga", 0.1663, 0.8321, 0.5359], ["Ga", 0.0034, 0.999, 0.5343], ["Ga", 0.161, 0.3344, 0.537], ["Ga", 0.3411, 0.6731, 0.5371], ["Ga", 0.3397, 0.1722, 0.5356], ["Ga", 0.501, 0.5005, 0.5351], ["Ga", 0.6722, 0.8396, 0.534], ["Ga", 0.4972, 0.9945, 0.5356], ["Ga", 0.6683, 0.3342, 0.5342], ["Ga", 0.8342, 0.6687, 0.535], ["Ga", 0.8307, 0.162, 0.5342], ["N", 0.1717, 0.6685, 0.5238], ["N", 0.3322, 0.0011, 0.524], ["N", 0.1705, 0.1712, 0.5246], ["N", 0.3321, 0.5005, 0.5249], ["N", 0.5043, 0.8347, 0.522], ["N", 0.5028, 0.3359, 0.5215], ["N", 0.6673, 0.6682, 0.5235], ["N", 0.8405, 0.0022, 0.5217], ["N", 0.6636, 0.1647, 0.5234], ["N", 0.8363, 0.5021, 0.5236], ["N", 0.0013, 0.832, 0.5216], ["N", 0.9964, 0.3295, 0.5221], ["Ga", 0.1681, 0.6676, 0.4863], ["Ga", 0.333, 0.0002, 0.4863], ["Ga", 0.1674, 0.1679, 0.4865], ["Ga", 0.3328, 0.5002, 0.4867], ["Ga", 0.5003, 0.8333, 0.4855], ["Ga", 0.5001, 0.3336, 0.4852], ["Ga", 0.6668, 0.6669, 0.4859], ["Ga", 0.8346, 0.0004, 0.4851], ["Ga", 0.6659, 0.166, 0.4859], ["Ga", 0.8338, 0.5006, 0.4859], ["Ga", 0.0003, 0.8331, 0.4853], ["Ga", 0.9997, 0.3324, 0.4855], ["N", 0.0, 0.5, 0.4735], ["N", 0.1667, 0.8333, 0.4735], ["N", 0.0, 0.0, 0.4735], ["N", 0.1667, 0.3333, 0.4735], ["N", 0.3333, 0.6667, 0.4735], ["N", 0.3333, 0.1667, 0.4735], ["N", 0.5, 0.5, 0.4735], ["N", 0.6667, 0.8333, 0.4735], ["N", 0.5, 0.0, 0.4735], ["N", 0.6667, 0.3333, 0.4735], ["N", 0.8333, 0.6667, 0.4735], ["N", 0.8333, 0.1667, 0.4735], ["Ga", 0.0, 0.5, 0.4362], ["Ga", 0.1667, 0.8333, 0.4362], ["Ga", 0.0, 0.0, 0.4362], ["Ga", 0.1667, 0.3333, 0.4362], ["Ga", 0.3333, 0.6667, 0.4362], ["Ga", 0.3333, 0.1667, 0.4362], ["Ga", 0.5, 0.5, 0.4362], ["Ga", 0.6667, 0.8333, 0.4362], ["Ga", 0.5, 0.0, 0.4362], ["Ga", 0.6667, 0.3333, 0.4362], ["Ga", 0.8333, 0.6667, 0.4362], ["Ga", 0.8333, 0.1667, 0.4362], ["N", 0.1667, 0.6667, 0.424], ["N", 0.3333, 1.0, 0.424], ["N", 0.1667, 0.1667, 0.424], ["N", 0.3333, 0.5, 0.424], ["N", 0.5, 0.8333, 0.424], ["N", 0.5, 0.3333, 0.424], ["N", 0.6667, 0.6667, 0.424], ["N", 0.8333, 1.0, 0.424], ["N", 0.6667, 0.1667, 0.424], ["N", 0.8333, 0.5, 0.424], ["N", 0.0, 0.8333, 0.424], ["N", 1.0, 0.3333, 0.424], ["Ga", 0.1667, 0.6667, 0.3866], ["Ga", 0.3333, 1.0, 0.3866], ["Ga", 0.1667, 0.1667, 0.3866], ["Ga", 0.3333, 0.5, 0.3866], ["Ga", 0.5, 0.8333, 0.3866], ["Ga", 0.5, 0.3333, 0.3866], ["Ga", 0.6667, 0.6667, 0.3866], ["Ga", 0.8333, 1.0, 0.3866], ["Ga", 0.6667, 0.1667, 0.3866], ["Ga", 0.8333, 0.5, 0.3866], ["Ga", 0.0, 0.8333, 0.3866], ["Ga", 1.0, 0.3333, 0.3866], ["N", 0.0, 0.5, 0.3744], ["N", 0.1667, 0.8333, 0.3744], ["N", 0.0, 0.0, 0.3744], ["N", 0.1667, 0.3333, 0.3744], ["N", 0.3333, 0.6667, 0.3744], ["N", 0.3333, 0.1667, 0.3744], ["N", 0.5, 0.5, 0.3744], ["N", 0.6667, 0.8333, 0.3744], ["N", 0.5, 0.0, 0.3744], ["N", 0.6667, 0.3333, 0.3744], ["N", 0.8333, 0.6667, 0.3744], ["N", 0.8333, 0.1667, 0.3744], ["Ga", 0.0, 0.5, 0.3371], ["Ga", 0.1667, 0.8333, 0.3371], ["Ga", 0.0, 0.0, 0.3371], ["Ga", 0.1667, 0.3333, 0.3371], ["Ga", 0.3333, 0.6667, 0.3371], ["Ga", 0.3333, 0.1667, 0.3371], ["Ga", 0.5, 0.5, 0.3371], ["Ga", 0.6667, 0.8333, 0.3371], ["Ga", 0.5, 0.0, 0.3371], ["Ga", 0.6667, 0.3333, 0.3371], ["Ga", 0.8333, 0.6667, 0.3371], ["Ga", 0.8333, 0.1667, 0.3371], ["N", 0.1667, 0.6667, 0.3249], ["N", 0.3333, 1.0, 0.3249], ["N", 0.1667, 0.1667, 0.3249], ["N", 0.3333, 0.5, 0.3249], ["N", 0.5, 0.8333, 0.3249], ["N", 0.5, 0.3333, 0.3249], ["N", 0.6667, 0.6667, 0.3249], ["N", 0.8333, 1.0, 0.3249], ["N", 0.6667, 0.1667, 0.3249], ["N", 0.8333, 0.5, 0.3249], ["N", 0.0, 0.8333, 0.3249], ["N", 1.0, 0.3333, 0.3249], ["H", 0.3333, 1.0, 0.3054], ["H", 0.1667, 0.1667, 0.3054], ["H", 0.3333, 0.5, 0.3054], ["H", 0.5, 0.8333, 0.3054], ["H", 0.6667, 0.6667, 0.3054], ["H", 0.6667, 0.1667, 0.3054], ["H", 0.8333, 0.5, 0.3054], ["H", 0.0, 0.8333, 0.3054], ["H", 1.0, 0.3333, 0.3054], ["Ga", 0.9904, 0.4989, 0.9975], ["Ga", 0.1716, 0.8317, 0.9975], ["Ga", 0.0056, 0.0059, 0.0005], ["Ga", 0.1692, 0.3354, 0.9992], ["Ga", 0.3298, 0.6687, 0.9982], ["Ga", 0.3339, 0.1679, 0.0009], ["Ga", 0.5085, 0.5029, 0.9982], ["Ga", 0.6654, 0.833, 0.9997], ["Ga", 0.5024, 0.0002, 0.0], ["Ga", 0.668, 0.3296, 0.0027], ["Ga", 0.8343, 0.6746, 0.0009], ["Ga", 0.8319, 0.1639, 0.9989], ["N", 0.1601, 0.6609, 0.0113], ["N", 0.3351, 0.0004, 0.0113], ["N", 0.1695, 0.1714, 0.0137], ["N", 0.3385, 0.5036, 0.0097], ["N", 0.4965, 0.8307, 0.0122], ["N", 0.5011, 0.3346, 0.012], ["N", 0.6655, 0.6695, 0.0128], ["N", 0.8357, 0.9988, 0.0121], ["N", 0.6682, 0.1638, 0.0136], ["N", 0.8317, 0.505, 0.0127], ["N", 0.0072, 0.8375, 0.0108], ["N", 0.9992, 0.3346, 0.0098], ["Ga", 0.1654, 0.6656, 0.0487], ["Ga", 0.3337, 0.9997, 0.049], ["Ga", 0.1669, 0.1675, 0.0501], ["Ga", 0.3346, 0.5011, 0.0484], ["Ga", 0.4993, 0.8327, 0.0492], ["Ga", 0.4998, 0.334, 0.0495], ["Ga", 0.666, 0.6672, 0.0496], ["Ga", 0.8335, 0.9998, 0.0493], ["Ga", 0.6669, 0.1655, 0.05], ["Ga", 0.8341, 0.5013, 0.0496], ["Ga", 0.0018, 0.8343, 0.0489], ["Ga", 0.9996, 0.3336, 0.0485], ["N", 0.0, 0.5, 0.0618], ["N", 0.1667, 0.8333, 0.0618], ["N", 0.0, 0.0, 0.0618], ["N", 0.1667, 0.3333, 0.0618], ["N", 0.3333, 0.6667, 0.0618], ["N", 0.3333, 0.1667, 0.0618], ["N", 0.5, 0.5, 0.0618], ["N", 0.6667, 0.8333, 0.0618], ["N", 0.5, 0.0, 0.0618], ["N", 0.6667, 0.3333, 0.0618], ["N", 0.8333, 0.6667, 0.0618], ["N", 0.8333, 0.1667, 0.0618], ["Ga", 0.0, 0.5, 0.0991], ["Ga", 0.1667, 0.8333, 0.0991], ["Ga", 0.0, 0.0, 0.0991], ["Ga", 0.1667, 0.3333, 0.0991], ["Ga", 0.3333, 0.6667, 0.0991], ["Ga", 0.3333, 0.1667, 0.0991], ["Ga", 0.5, 0.5, 0.0991], ["Ga", 0.6667, 0.8333, 0.0991], ["Ga", 0.5, 0.0, 0.0991], ["Ga", 0.6667, 0.3333, 0.0991], ["Ga", 0.8333, 0.6667, 0.0991], ["Ga", 0.8333, 0.1667, 0.0991], ["N", 0.1667, 0.6667, 0.1113], ["N", 0.3333, 1.0, 0.1113], ["N", 0.1667, 0.1667, 0.1113], ["N", 0.3333, 0.5, 0.1113], ["N", 0.5, 0.8333, 0.1113], ["N", 0.5, 0.3333, 0.1113], ["N", 0.6667, 0.6667, 0.1113], ["N", 0.8333, 1.0, 0.1113], ["N", 0.6667, 0.1667, 0.1113], ["N", 0.8333, 0.5, 0.1113], ["N", 0.0, 0.8333, 0.1113], ["N", 1.0, 0.3333, 0.1113], ["Ga", 0.1667, 0.6667, 0.1486], ["Ga", 0.3333, 1.0, 0.1486], ["Ga", 0.1667, 0.1667, 0.1486], ["Ga", 0.3333, 0.5, 0.1486], ["Ga", 0.5, 0.8333, 0.1486], ["Ga", 0.5, 0.3333, 0.1486], ["Ga", 0.6667, 0.6667, 0.1486], ["Ga", 0.8333, 1.0, 0.1486], ["Ga", 0.6667, 0.1667, 0.1486], ["Ga", 0.8333, 0.5, 0.1486], ["Ga", 0.0, 0.8333, 0.1486], ["Ga", 1.0, 0.3333, 0.1486], ["N", 0.0, 0.5, 0.1609], ["N", 0.1667, 0.8333, 0.1609], ["N", 0.0, 0.0, 0.1609], ["N", 0.1667, 0.3333, 0.1609], ["N", 0.3333, 0.6667, 0.1609], ["N", 0.3333, 0.1667, 0.1609], ["N", 0.5, 0.5, 0.1609], ["N", 0.6667, 0.8333, 0.1609], ["N", 0.5, 0.0, 0.1609], ["N", 0.6667, 0.3333, 0.1609], ["N", 0.8333, 0.6667, 0.1609], ["N", 0.8333, 0.1667, 0.1609], ["Ga", 0.0, 0.5, 0.1982], ["Ga", 0.1667, 0.8333, 0.1982], ["Ga", 0.0, 0.0, 0.1982], ["Ga", 0.1667, 0.3333, 0.1982], ["Ga", 0.3333, 0.6667, 0.1982], ["Ga", 0.3333, 0.1667, 0.1982], ["Ga", 0.5, 0.5, 0.1982], ["Ga", 0.6667, 0.8333, 0.1982], ["Ga", 0.5, 0.0, 0.1982], ["Ga", 0.6667, 0.3333, 0.1982], ["Ga", 0.8333, 0.6667, 0.1982], ["Ga", 0.8333, 0.1667, 0.1982], ["N", 0.1667, 0.6667, 0.2104], ["N", 0.3333, 1.0, 0.2104], ["N", 0.1667, 0.1667, 0.2104], ["N", 0.3333, 0.5, 0.2104], ["N", 0.5, 0.8333, 0.2104], ["N", 0.5, 0.3333, 0.2104], ["N", 0.6667, 0.6667, 0.2104], ["N", 0.8333, 1.0, 0.2104], ["N", 0.6667, 0.1667, 0.2104], ["N", 0.8333, 0.5, 0.2104], ["N", 0.0, 0.8333, 0.2104], ["N", 1.0, 0.3333, 0.2104], ["H", 0.3333, 1.0, 0.2299], ["H", 0.1667, 0.1667, 0.2299], ["H", 0.3333, 0.5, 0.2299], ["H", 0.5, 0.8333, 0.2299], ["H", 0.6667, 0.6667, 0.2299], ["H", 0.6667, 0.1667, 0.2299], ["H", 0.8333, 0.5, 0.2299], ["H", 0.0, 0.8333, 0.2299], ["H", 1.0, 0.3333, 0.2299], ["O", 0.3718, 0.0708, 0.6296], ["O", 0.8646, 0.1665, 0.6373], ["O", 0.6413, 0.3393, 0.5696], ["O", 0.3034, 0.6693, 0.963], ["B", 0.7551, 0.7009, 0.8859], ["O", 0.0026, 0.4686, 0.5686], ["O", 0.25, 0.7372, 0.924], ["O", 0.7916, 0.1132, 0.965], ["O", 0.2921, 0.4888, 0.6539], ["O", 0.2035, 0.8227, 0.9632], ["O", 0.7871, 0.9492, 0.7274], ["Ba", 0.9255, 0.1433, 0.6896], ["B", 0.4201, 0.4911, 0.6487], ["O", 0.3052, 0.1723, 0.9657], ["B", 0.4016, 0.2643, 0.8736], ["O", 0.5371, 0.2575, 0.6549], ["B", 0.6548, 0.9311, 0.7318], ["Ba", 0.9035, 0.549, 0.6077], ["O", 0.2977, 0.3149, 0.7421], ["B", 0.2538, 0.7487, 0.9507], ["O", 0.5383, 0.7978, 0.7297], ["B", 0.4469, 0.8346, 0.5832], ["Ba", 0.4802, 0.8115, 0.6576], ["O", 0.4761, 0.9618, 0.814], ["B", 0.8697, 0.8299, 0.809], ["O", 0.1466, 0.1663, 0.71], ["O", 0.1205, 0.2872, 0.6292], ["O", 0.1154, 0.3267, 0.5715], ["O", 0.1356, 0.7718, 0.821], ["O", 0.4658, 0.0555, 0.7158], ["O", 0.5321, 0.421, 0.7587], ["O", 0.4732, 0.9577, 0.5699], ["O", 0.32, 0.9629, 0.9038], ["O", 0.4358, 0.6149, 0.8778], ["O", 0.9329, 0.49, 0.963], ["O", 0.1339, 0.3772, 0.8963], ["O", 0.4621, 0.0667, 0.7602], ["B", 0.1084, 0.2552, 0.8903], ["B", 0.4192, 0.8395, 0.8056], ["Ba", 0.8709, 0.9194, 0.9297], ["Ba", 0.1967, 0.1273, 0.6083], ["B", 0.813, 0.8359, 0.729], ["O", 0.7079, 0.8735, 0.5682], ["O", 0.089, 0.136, 0.885], ["B", 0.182, 0.1765, 0.9642], ["O", 0.1178, 0.8177, 0.5705], ["O", 0.7906, 0.3699, 0.8194], ["O", 0.6712, 0.6539, 0.864], ["O", 0.0151, 0.9631, 0.569], ["B", 0.5663, 0.649, 0.8799], ["Ba", 0.609, 0.1421, 0.6053], ["O", 0.1888, 0.7465, 0.8812], ["O", 0.6869, 0.3194, 0.9683], ["O", 0.6428, 0.0399, 0.7398], ["O", 0.2028, 0.3361, 0.7976], ["Ba", 0.1257, 0.939, 0.8578], ["B", 0.0311, 0.3742, 0.5808], ["B", 0.2213, 0.2342, 0.794], ["B", 0.5194, 0.3482, 0.5714], ["B", 0.5559, 0.6823, 0.7319], ["B", 0.5378, 0.3575, 0.6383], ["B", 0.7784, 0.1757, 0.9094], ["O", 0.9343, 0.8438, 0.7313], ["O", 0.0962, 0.723, 0.7737], ["O", 0.9513, 0.4603, 0.8577], ["B", 0.1834, 0.2821, 0.7241], ["O", 0.7941, 0.072, 0.9067], ["O", 0.8664, 0.395, 0.7738], ["O", 0.8036, 0.1236, 0.5688], ["O", 0.2447, 0.1341, 0.7905], ["B", 0.7001, 0.5737, 0.9561], ["O", 0.3911, 0.2235, 0.5703], ["O", 0.4179, 0.0281, 0.6722], ["O", 0.7562, 0.2765, 0.9122], ["O", 0.6395, 0.4246, 0.6214], ["O", 0.5399, 0.0014, 0.9652], ["B", 0.9633, 0.8778, 0.6426], ["B", 0.5231, 0.0538, 0.7398], ["B", 0.5158, 0.049, 0.6918], ["O", 0.6493, 0.6927, 0.9037], ["O", 0.9634, 0.3386, 0.6042], ["B", 0.4344, 0.1168, 0.6523], ["O", 0.9405, 0.9209, 0.8253], ["Ba", 0.6527, 0.6982, 0.6071], ["O", 0.8056, 0.6952, 0.9663], ["O", 0.4155, 0.3699, 0.64], ["O", 0.6272, 0.0389, 0.6864], ["O", 0.4434, 0.5555, 0.7363], ["B", 0.9165, 0.4278, 0.834], ["O", 0.3792, 0.7054, 0.5712], ["O", 0.0547, 0.0526, 0.9659], ["O", 0.5616, 0.5162, 0.963], ["O", 0.7345, 0.9203, 0.6444], ["O", 0.1879, 0.3046, 0.9644], ["O", 0.6883, 0.7023, 0.7291], ["Ba", 0.484, 0.1676, 0.9304], ["Ba", 0.5144, 0.207, 0.8006], ["B", 0.1165, 0.7491, 0.7974], ["O", 0.803, 0.739, 0.7922], ["B", 0.8098, 0.0273, 0.6294], ["O", 0.029, 0.9976, 0.6521], ["B", 0.8849, 0.4001, 0.7982], ["O", 0.8333, 0.0038, 0.6038], ["O", 0.9099, 0.7641, 0.6301], ["B", 0.9858, 0.29, 0.6281], ["Ba", 0.9602, 0.5486, 0.9031], ["O", 0.0423, 0.4095, 0.6477], ["O", 0.376, 0.2052, 0.8521], ["Ba", 0.1687, 0.4972, 0.7655], ["O", 0.3552, 0.7106, 0.7999], ["B", 0.2579, 0.8243, 0.9021], ["B", 0.001, 0.8316, 0.5708], ["Ba", 0.2347, 0.6009, 0.8473], ["B", 0.432, 0.4278, 0.7462], ["O", 0.7473, 0.5026, 0.94], ["B", 0.7839, 0.002, 0.5795], ["O", 0.1131, 0.3525, 0.7246], ["O", 0.6565, 0.8655, 0.9647], ["Ba", 0.3658, 0.5283, 0.9258], ["O", 0.8876, 0.7484, 0.8911], ["O", 0.8693, 0.7099, 0.5704], ["O", 0.5359, 0.6122, 0.6513], ["O", 0.4277, 0.3192, 0.8956], ["O", 0.4932, 0.8504, 0.6075], ["O", 0.5252, 0.4753, 0.5697], ["B", 0.163, 0.4022, 0.6448], ["Ba", 0.8061, 0.5859, 0.7569], ["B", 0.7942, 0.4331, 0.9571], ["B", 0.6618, 0.9946, 0.9638], ["Ba", 0.213, 0.027, 0.7398], ["O", 0.011, 0.452, 0.8129]]}, "definitions": "The barrier for holes is the channel's valence edge less the insulator's, and that for electrons is the insulator's conduction edge less the channel's. By our own rule, the glass's valence edge passes over one filled level for every 20 anions, which in oxides usually puts it 0.2 to 0.7 eV under the highest, and with nitrogen can put it further. Its conduction edge passes over up to as many empty levels that are spread over fewer than ten atoms.", "run_times": ["r²SCAN and HSE06 on the channel's crystal (4 atoms): 11 s on 16 vCPUs (Intel Xeon).", "melt, quench and vibrations of the glass with PET-MAD, 6 runs (115 atoms): 1,109 to 2,921 s each on 4 vCPUs (AMD EPYC, Intel Xeon).", "r²SCAN relaxation of the glass in the DFT code, 6 runs (115 atoms): 642 to 1,102 s each on 16 vCPUs (AMD EPYC, Intel Xeon).", "levels of the glass in the DFT code, once with HSE06 and twice with dielectric-dependent PBE0, 6 runs (115 atoms): 275 to 688 s each on 16 vCPUs (AMD EPYC, Intel Xeon).", "melt and quench of the insulator on the channel with PET-MAD, 10 runs (299 atoms): 815 to 1,498 s each on 16 vCPUs (AMD EPYC, Intel Xeon).", "r²SCAN relaxation of the stack in the DFT code, 10 runs (389 atoms): 506 to 1,029 s each on 16 vCPUs (AMD EPYC, Intel Xeon)."]}